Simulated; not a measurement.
{"formula": "Hg2Te2O7", "space_group": "C2/c", "property": "refractive index and optical absorption", "method": {"name": "r²SCAN by independent particles, moved to HSE06's gap, without excitons, local fields, phonons or spin–orbit coupling", "program": "dft", "known_error": "In our tests on 54 crystals with direct gaps over 1.2 eV, it missed the refractive index measured below the gap by 3% on average, while Abbe numbers were about a quarter too high, and absorption near the edge was often only half the measured."}, "notes": ["If p, d or f levels of Hg and Te form a band edge, spin–orbit coupling mixes them, which can brighten a weak or forbidden transition, though not one that parity forbids, and can shrink the spread between polarisations.", "The onsets share the error of HSE06's gap. In our tests on 150 semiconductors to which it gave 1 to 4 eV, HSE06 missed the measured gap by 0.3 eV on average, and was up to about 1 eV too narrow in ionic ones.", "The remaining notes are on the crystal's structure and ground state.", "The gap in r²SCAN is typically 20 to 30% too narrow, by our tests."], "values": {"refractive_index_at_long_wavelengths": 2.21, "electronic_permittivity": 4.87, "refractive_index_at_589_nm": 2.3, "refractive_index_at_589_nm_by_polarisation": {"at 27° from c": 2.23, "along b": 2.3, "at 50° from a": 2.37}, "birefringence_at_long_wavelengths": 0.126, "birefringence_at_589_nm": 0.14, "abbe_number": 16, "onset_of_direct_absorption_at_1_per_μm_eV": 3.22, "onset_above_band_gap_eV": 0.15, "onset_of_direct_absorption_at_10_per_μm_eV": 3.61, "direct_absorption_at_589_nm_per_μm": 0, "efficiency_of_an_ideal_solar_cell_0.5_μm_thick_by_direct_absorption_percent": 2.6}, "structure": {"cell": {"a": 13.029, "b": 7.443, "c": 13.462, "beta": 112.71}, "sites": [["Hg", "4c", 0.25, 0.25, 0], ["Hg", "4d", 0.25, 0.25, 0.5], ["Hg", "4e", 0, 0.2017, 0.25], ["Hg", "4e", 0, 0.7255, 0.25], ["Te", "4a", 0, 0, 0], ["Te", "4b", 0, 0.5, 0], ["Te", "8f", 0.2269, 0.4943, 0.2556], ["O", "8f", 0.0393, 0.2512, 0.545], ["O", "8f", 0.0568, 0.4416, 0.1524], ["O", "8f", 0.0672, 0.0178, 0.397], ["O", "8f", 0.1437, 0.07, 0.1046], ["O", "8f", 0.147, 0.4754, 0.0017], ["O", "8f", 0.1682, 0.295, 0.7978], ["O", "8f", 0.1907, 0.3045, 0.3302]], "relaxed_in": "r²SCAN", "starting_structure": "a measured one from the Crystallography Open Database"}, "ground_state": {"method": "r²SCAN", "program": "dft", "energy_above_hull_meV_per_atom": 6, "magnetic_order": "none"}, "notes_on_the_results": {"notes": ["Every transition is moved up by 0.90 eV, which makes the least direct gap 3.09 eV, as in HSE06. The band gap in HSE06 is 3.07 eV, and without phonons nothing is absorbed between the two.", "The transition across r²SCAN's least direct gap, at Γ, is forbidden or nearly so: its Kane energy 2|p|²/m is under 0.01 eV. The first transition at that point whose mean Kane energy is 1 eV or more lies 0.79 eV higher.", "Some polarisation reaches 1 per μm at 3.18 eV, and at 3.36 eV all of them do, a spread of 0.18 eV. The first polarisation lies at 9° from a and the last nearly perpendicular to the ab plane, 88° apart.", "Up to 10 eV, the mean ε₂, smoothed by 0.1 eV, has a peak of 4.6 at 7.1 eV.", "Sunlight (AM1.5G) offers 1.5 mA/cm² above the band gap of 3.07 eV, of which a film 500 nm thick on a mirror, with no reflection at its front, absorbs 1.0. With only the radiative loss of a perfect absorber with that gap, a film's efficiency would be 2.6%."]}, "run_times": {"this_property": ["HSE06 single point with band energies (44 atoms, 15 k-points, bands at 5 k-points): 58 s on 32 vCPUs (Intel Xeon).", "r²SCAN single point with independent-particle optics (44 atoms, 32 k-points, 358 bands, k·p interpolation between the k-points): 45 s on 16 vCPUs (AMD EPYC).", "r²SCAN single point with independent-particle optics (44 atoms, 32 k-points, 1 k-point for the optics, 62 empty bands): 22 s on 16 vCPUs (AMD EPYC).", "Together these used 49 vCPU-minutes."]}}